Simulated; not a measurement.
{"formula": "La3Zn2", "space_group": "I4/mmm", "property": "Bader charges", "method": {"name": "r²SCAN, with Bader's analysis of the density", "program": "our DFT code", "known_error": "In our tests on over 100 crystals, our DFT code's and VASP's mean charges of an element differed by 0.01 e in the median, and by about 0.3 e at most, in perchlorates, where our DFT code's match a calculation with all the electrons."}, "notes": ["Sites are numbered by element in the order of the structure's list, and are given only where an element's atoms differ by 0.05 e or more.", "A Bader charge is not an oxidation state: in a salt it's usually smaller, and in an alloy it also counts how the atoms share the space.", "Our own script averages the atoms' charges, and gives any maximum of the density on a bond between two like atoms of a non-metal or metalloid to those atoms.", "Electrons between the atoms, as in an electride, count as an atom's unless the density has a maximum there."], "caution": "The crystal's structure or ground state is in some doubt; see the notes after the results.", "values": {"mean_charges_e": {"La": 0.81, "Zn": -1.22}, "charges_of_unlike_sites_e": {"La1": 1.11, "La2": 0.66}, "mean_basin_volumes_Å3": {"La": 29.0, "Zn": 28.1}}, "structure": {"cell": {"a": 3.815, "c": 19.709}, "sites": [["La", "2a", 0, 0, 0], ["La", "4e", 0, 0, 0.1824], ["Zn", "4e", 0, 0, 0.4049]], "relaxed_in": "r²SCAN", "starting_structure": "a calculated one from the Alexandria database"}, "ground_state": {"method": "r²SCAN", "program": "our DFT code", "energy_above_hull_meV_per_atom": 4, "magnetic_order": "ferrimagnetic", "kind_of_order_is_decided_in_this_method": false}, "notes_on_the_results": {"notes": ["The remaining notes are on the crystal's structure and ground state.", "The magnetic order is undecided, since the lowest states are too close to rank with confidence. DFT often gives a metal weak moments that the real one lacks, so this one's may not be real."]}, "run_times": {"this_property": ["Our DFT code, r²SCAN single point with Bader charges, 2 runs (5 atoms, 784 k-points, spin-polarised): 60 to 79 s each on 4 vCPUs (AMD EPYC)."]}}